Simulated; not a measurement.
{"series": "recombinative desorption, as the face changes (reaction: Br* + H* → HBr(g); crystal: Si; cover of the other sites: H; site's atoms: Si and Ge)", "what_changes": "the face", "about": "These values are gathered from the members' own records, and the series may have further members that aren't given here. A pair of members is compared in the methods that have both. The methods disagree on it if two put it in opposite orders, each by more than any stated margin, and it's otherwise too close to tell if one is within that margin. Signs are counted likewise. A percentage is null where the mean size is within the margin. Agreement between methods doesn't show that they're right.", "quantities": [{"quantity": "the barrier from the lowest earlier minimum on the surface to the saddle, in eV", "methods_and_checks": [{"for": ["(001)-2×1 with rebonded SB steps, at two neighbouring rebonded atoms at a step's foot (Si–Br and Ge–H)", "(001)-2×1 with unrebonded SB steps, at two neighbouring atoms of a step's edge (Si–Br and Ge–H)", "(111), at two neighbouring top atoms (Si–Br and Ge–H)"], "about": "Plane-wave PAW DFT on slabs in the DFT code, with no zero-point terms. A learned potential proposed the structures, r²SCAN+rVV10 converged them, and any other method is a single point on those. This sort of step missed our check against measurements. Against 6 measured barriers to the desorption of H₂ from Si, Ge and diamond, and of HCl and HBr from Ge, with zero-point terms added and the lowest of our mechanisms for each, r²SCAN+rVV10 was off by 0.33 eV on average (15% of their mean size), and too high in 4. On the same structures the error was 0.34 eV (15%) in HSE06-D3(BJ), 0.43 eV (19%) in rev-vdW-DF2, 0.49 eV (21%) in RPBE. Of 8 differences over 0.3 eV between those cases, r²SCAN+rVV10 had the right sign in 8, and was off by 0.63 eV (39%) on average. Most of the references rest on desorption peaks with an assumed prefactor, and are uncertain by about 15%. The largest misses, on diamond, are each for one mechanism. RPBE has no dispersion term, so can put a state that dispersion binds, as it does a large adsorbed molecule, far too high. The methods' agreement is therefore also counted without it."}, {"for": ["(001)-2×1, at the two atoms of one dimer (Si–Br and Ge–H)", "(110), at two bonded surface atoms (Si–Br and Ge–H)"], "about": "Plane-wave PAW DFT on slabs in the DFT code, with no zero-point terms. A learned potential proposed the structures, r²SCAN+rVV10 converged them, and any other method is a single point on those. This sort of step missed our check against measurements. Against 6 measured barriers to the desorption of H₂ from Si, Ge and diamond, and of HCl and HBr from Ge, with zero-point terms added and the lowest of our mechanisms for each, r²SCAN+rVV10 was off by 0.33 eV on average (15% of their mean size), and too high in 4. On the same structures the error was 0.34 eV (15%) in HSE06-D3(BJ), 0.43 eV (19%) in rev-vdW-DF2, 0.49 eV (21%) in RPBE. Of 8 differences over 0.3 eV between those cases, r²SCAN+rVV10 had the right sign in 8, and was off by 0.63 eV (39%) on average. Most of the references rest on desorption peaks with an assumed prefactor, and are uncertain by about 15%. The largest misses, on diamond, are each for one mechanism. RPBE has no dispersion term, so can put a state that dispersion binds, as it does a large adsorbed molecule, far too high. The methods' agreement is therefore also counted without it. A value “on a cluster” is a hybrid's on the slab, corrected to the named method on a cluster that is cut from it, and so isn't independent of that hybrid's."}], "members": [{"member": "(001)-2×1 with rebonded SB steps, at two neighbouring rebonded atoms at a step's foot (Si–Br and Ge–H)", "note": "The path rises with no saddle."}, {"member": "(001)-2×1 with unrebonded SB steps, at two neighbouring atoms of a step's edge (Si–Br and Ge–H)", "note": "The path rises with no saddle."}, {"member": "(001)-2×1, at the two atoms of one dimer (Si–Br and Ge–H)", "note": "The path rises with no saddle."}, {"member": "(110), at two bonded surface atoms (Si–Br and Ge–H)", "r²SCAN+rVV10": 2.4, "CCSD(T) on a cluster": 2.5, "HSE06-D3(BJ)": 2.38, "rev-vdW-DF2": 2.11, "RPBE": 2.1, "ωB97M-V on a cluster": 2.48}, {"member": "(111), at two neighbouring top atoms (Si–Br and Ge–H)", "note": "Its own record lists a doubt. Its saddle is very loose, or another motion's.", "r²SCAN+rVV10": 2.7, "HSE06-D3(BJ)": 2.69, "rev-vdW-DF2": 2.38, "RPBE": 2.4}], "agreement": {"margin": 0.03, "all methods but CCSD(T) on a cluster and RPBE and ωB97M-V on a cluster": {"on_each_member's_sign": {"agree": 2, "disagree": 0}, "on_each_pair's_order": {"agree": 1, "disagree": 0}}, "all methods": {"on_each_member's_sign": {"agree": 2, "disagree": 0}, "on_each_pair's_order": {"agree": 1, "disagree": 0}}, "HSE06-D3(BJ) against r²SCAN+rVV10": {"on_each_member's_sign": {"agree": 2, "disagree": 0}, "on_each_pair's_order": {"agree": 1, "disagree": 0}, "mean_difference": -0.015, "mean_absolute_difference_as_percent_of_the_mean_size": 0.6, "mean_absolute_difference_in_changes_between_members_as_percent_of_their_mean_size": 3.3}, "rev-vdW-DF2 against r²SCAN+rVV10": {"on_each_member's_sign": {"agree": 2, "disagree": 0}, "on_each_pair's_order": {"agree": 1, "disagree": 0}, "mean_difference": -0.305, "mean_absolute_difference_as_percent_of_the_mean_size": 12.0, "mean_absolute_difference_in_changes_between_members_as_percent_of_their_mean_size": 10.0}, "RPBE against r²SCAN+rVV10": {"on_each_member's_sign": {"agree": 2, "disagree": 0}, "on_each_pair's_order": {"agree": 1, "disagree": 0}, "mean_difference": -0.3, "mean_absolute_difference_as_percent_of_the_mean_size": 11.8, "mean_absolute_difference_in_changes_between_members_as_percent_of_their_mean_size": 0.0}}}, {"quantity": "the largest rise on the whole way from the reactants to the products, any desorption included, in eV", "methods_and_checks": [{"for": ["(001)-2×1 with rebonded SB steps, at two neighbouring rebonded atoms at a step's foot (Si–Br and Ge–H)", "(001)-2×1 with unrebonded SB steps, at two neighbouring atoms of a step's edge (Si–Br and Ge–H)", "(111), at two neighbouring top atoms (Si–Br and Ge–H)"], "about": "Plane-wave PAW DFT on slabs in the DFT code, with no zero-point terms. A learned potential proposed the structures, r²SCAN+rVV10 converged them, and any other method is a single point on those. This sort of step missed our check against measurements. Against 6 measured barriers to the desorption of H₂ from Si, Ge and diamond, and of HCl and HBr from Ge, with zero-point terms added and the lowest of our mechanisms for each, r²SCAN+rVV10 was off by 0.33 eV on average (15% of their mean size), and too high in 4. On the same structures the error was 0.34 eV (15%) in HSE06-D3(BJ), 0.43 eV (19%) in rev-vdW-DF2, 0.49 eV (21%) in RPBE. Of 8 differences over 0.3 eV between those cases, r²SCAN+rVV10 had the right sign in 8, and was off by 0.63 eV (39%) on average. Most of the references rest on desorption peaks with an assumed prefactor, and are uncertain by about 15%. The largest misses, on diamond, are each for one mechanism. RPBE has no dispersion term, so can put a state that dispersion binds, as it does a large adsorbed molecule, far too high. The methods' agreement is therefore also counted without it."}, {"for": ["(001)-2×1, at the two atoms of one dimer (Si–Br and Ge–H)", "(110), at two bonded surface atoms (Si–Br and Ge–H)"], "about": "Plane-wave PAW DFT on slabs in the DFT code, with no zero-point terms. A learned potential proposed the structures, r²SCAN+rVV10 converged them, and any other method is a single point on those. This sort of step missed our check against measurements. Against 6 measured barriers to the desorption of H₂ from Si, Ge and diamond, and of HCl and HBr from Ge, with zero-point terms added and the lowest of our mechanisms for each, r²SCAN+rVV10 was off by 0.33 eV on average (15% of their mean size), and too high in 4. On the same structures the error was 0.34 eV (15%) in HSE06-D3(BJ), 0.43 eV (19%) in rev-vdW-DF2, 0.49 eV (21%) in RPBE. Of 8 differences over 0.3 eV between those cases, r²SCAN+rVV10 had the right sign in 8, and was off by 0.63 eV (39%) on average. Most of the references rest on desorption peaks with an assumed prefactor, and are uncertain by about 15%. The largest misses, on diamond, are each for one mechanism. RPBE has no dispersion term, so can put a state that dispersion binds, as it does a large adsorbed molecule, far too high. The methods' agreement is therefore also counted without it. A value “on a cluster” is a hybrid's on the slab, corrected to the named method on a cluster that is cut from it, and so isn't independent of that hybrid's."}], "members": [{"member": "(001)-2×1 with rebonded SB steps, at two neighbouring rebonded atoms at a step's foot (Si–Br and Ge–H)", "note": "No saddle was found. Its own record lists a doubt.", "r²SCAN+rVV10": 2.92, "HSE06-D3(BJ)": 2.98, "rev-vdW-DF2": 2.79, "RPBE": 2.44}, {"member": "(001)-2×1 with unrebonded SB steps, at two neighbouring atoms of a step's edge (Si–Br and Ge–H)", "note": "No saddle was found. Its own record lists a doubt.", "r²SCAN+rVV10": 2.88, "HSE06-D3(BJ)": 2.97, "rev-vdW-DF2": 2.79, "RPBE": 2.22}, {"member": "(001)-2×1, at the two atoms of one dimer (Si–Br and Ge–H)", "note": "No saddle was found.", "r²SCAN+rVV10": 2.77, "CCSD(T) on a cluster": 2.8, "HSE06-D3(BJ)": 2.78, "rev-vdW-DF2": 2.45, "RPBE": 2.09, "ωB97M-V": 2.88}, {"member": "(110), at two bonded surface atoms (Si–Br and Ge–H)", "r²SCAN+rVV10": 2.74, "CCSD(T) on a cluster": 2.78, "HSE06-D3(BJ)": 2.77, "rev-vdW-DF2": 2.4, "RPBE": 2.1, "ωB97M-V on a cluster": 2.82}, {"member": "(111), at two neighbouring top atoms (Si–Br and Ge–H)", "note": "Its own record lists a doubt.", "r²SCAN+rVV10": 3.01, "HSE06-D3(BJ)": 3.06, "rev-vdW-DF2": 2.94, "RPBE": 2.5}], "agreement": {"margin": 0.03, "all methods but RPBE and CCSD(T) on a cluster and ωB97M-V on a cluster": {"on_each_member's_sign": {"agree": 5, "disagree": 0}, "on_each_pair's_order": {"agree": 8, "disagree": 0, "too_close_to_tell": 2}}, "all methods": {"on_each_member's_sign": {"agree": 5, "disagree": 0}, "on_each_pair's_order": {"agree": 8, "disagree": 0, "too_close_to_tell": 2}}, "HSE06-D3(BJ) against r²SCAN+rVV10": {"on_each_member's_sign": {"agree": 5, "disagree": 0}, "on_each_pair's_order": {"agree": 8, "disagree": 0, "too_close_to_tell": 2}, "mean_difference": 0.048, "mean_absolute_difference_as_percent_of_the_mean_size": 1.7, "mean_absolute_difference_in_changes_between_members_as_percent_of_their_mean_size": 27.5}, "rev-vdW-DF2 against r²SCAN+rVV10": {"on_each_member's_sign": {"agree": 5, "disagree": 0}, "on_each_pair's_order": {"agree": 8, "disagree": 0, "too_close_to_tell": 2}, "mean_difference": -0.19, "mean_absolute_difference_as_percent_of_the_mean_size": 6.6, "mean_absolute_difference_in_changes_between_members_as_percent_of_their_mean_size": 111.6}, "RPBE against r²SCAN+rVV10": {"on_each_member's_sign": {"agree": 5, "disagree": 0}, "on_each_pair's_order": {"agree": 9, "disagree": 0, "too_close_to_tell": 1}, "mean_difference": -0.594, "mean_absolute_difference_as_percent_of_the_mean_size": 20.7, "mean_absolute_difference_in_changes_between_members_as_percent_of_their_mean_size": 79.7}, "CCSD(T) on a cluster against r²SCAN+rVV10": {"on_each_member's_sign": {"agree": 2, "disagree": 0}, "on_each_pair's_order": {"agree": 0, "disagree": 0, "too_close_to_tell": 1}, "mean_difference": 0.035, "mean_absolute_difference_as_percent_of_the_mean_size": 1.3, "mean_absolute_difference_in_changes_between_members_as_percent_of_their_mean_size": null}}}, {"quantity": "the reaction energy, in eV", "methods_and_checks": [{"for": ["(001)-2×1 with rebonded SB steps, at two neighbouring rebonded atoms at a step's foot (Si–Br and Ge–H)", "(001)-2×1 with unrebonded SB steps, at two neighbouring atoms of a step's edge (Si–Br and Ge–H)", "(111), at two neighbouring top atoms (Si–Br and Ge–H)"], "about": "Plane-wave PAW DFT on slabs in the DFT code, with no zero-point terms. A learned potential proposed the structures, r²SCAN+rVV10 converged them, and any other method is a single point on those. This sort of step missed our check against measurements. Against 6 measured barriers to the desorption of H₂ from Si, Ge and diamond, and of HCl and HBr from Ge, with zero-point terms added and the lowest of our mechanisms for each, r²SCAN+rVV10 was off by 0.33 eV on average (15% of their mean size), and too high in 4. On the same structures the error was 0.34 eV (15%) in HSE06-D3(BJ), 0.43 eV (19%) in rev-vdW-DF2, 0.49 eV (21%) in RPBE. Of 8 differences over 0.3 eV between those cases, r²SCAN+rVV10 had the right sign in 8, and was off by 0.63 eV (39%) on average. Most of the references rest on desorption peaks with an assumed prefactor, and are uncertain by about 15%. The largest misses, on diamond, are each for one mechanism. RPBE has no dispersion term, so can put a state that dispersion binds, as it does a large adsorbed molecule, far too high. The methods' agreement is therefore also counted without it."}, {"for": ["(001)-2×1, at the two atoms of one dimer (Si–Br and Ge–H)", "(110), at two bonded surface atoms (Si–Br and Ge–H)"], "about": "Plane-wave PAW DFT on slabs in the DFT code, with no zero-point terms. A learned potential proposed the structures, r²SCAN+rVV10 converged them, and any other method is a single point on those. This sort of step missed our check against measurements. Against 6 measured barriers to the desorption of H₂ from Si, Ge and diamond, and of HCl and HBr from Ge, with zero-point terms added and the lowest of our mechanisms for each, r²SCAN+rVV10 was off by 0.33 eV on average (15% of their mean size), and too high in 4. On the same structures the error was 0.34 eV (15%) in HSE06-D3(BJ), 0.43 eV (19%) in rev-vdW-DF2, 0.49 eV (21%) in RPBE. Of 8 differences over 0.3 eV between those cases, r²SCAN+rVV10 had the right sign in 8, and was off by 0.63 eV (39%) on average. Most of the references rest on desorption peaks with an assumed prefactor, and are uncertain by about 15%. The largest misses, on diamond, are each for one mechanism. RPBE has no dispersion term, so can put a state that dispersion binds, as it does a large adsorbed molecule, far too high. The methods' agreement is therefore also counted without it. A value “on a cluster” is a hybrid's on the slab, corrected to the named method on a cluster that is cut from it, and so isn't independent of that hybrid's."}], "members": [{"member": "(001)-2×1 with rebonded SB steps, at two neighbouring rebonded atoms at a step's foot (Si–Br and Ge–H)", "note": "Its own record lists a doubt.", "r²SCAN+rVV10": 2.92, "HSE06-D3(BJ)": 2.98, "rev-vdW-DF2": 2.79, "RPBE": 2.44}, {"member": "(001)-2×1 with unrebonded SB steps, at two neighbouring atoms of a step's edge (Si–Br and Ge–H)", "note": "Its own record lists a doubt.", "r²SCAN+rVV10": 2.88, "HSE06-D3(BJ)": 2.97, "rev-vdW-DF2": 2.79, "RPBE": 2.22}, {"member": "(001)-2×1, at the two atoms of one dimer (Si–Br and Ge–H)", "r²SCAN+rVV10": 2.77, "CCSD(T) on a cluster": 2.8, "HSE06-D3(BJ)": 2.78, "rev-vdW-DF2": 2.45, "RPBE": 2.09, "ωB97M-V": 2.88}, {"member": "(110), at two bonded surface atoms (Si–Br and Ge–H)", "r²SCAN+rVV10": 2.74, "CCSD(T) on a cluster": 2.78, "HSE06-D3(BJ)": 2.77, "rev-vdW-DF2": 2.4, "RPBE": 1.94, "ωB97M-V on a cluster": 2.82}, {"member": "(111), at two neighbouring top atoms (Si–Br and Ge–H)", "note": "Its own record lists a doubt.", "r²SCAN+rVV10": 3.01, "HSE06-D3(BJ)": 3.06, "rev-vdW-DF2": 2.94, "RPBE": 2.5}], "agreement": {"margin": 0.03, "all methods but RPBE and CCSD(T) on a cluster and ωB97M-V on a cluster": {"on_each_member's_sign": {"agree": 5, "disagree": 0}, "on_each_pair's_order": {"agree": 8, "disagree": 0, "too_close_to_tell": 2}}, "all methods": {"on_each_member's_sign": {"agree": 5, "disagree": 0}, "on_each_pair's_order": {"agree": 8, "disagree": 0, "too_close_to_tell": 2}}, "HSE06-D3(BJ) against r²SCAN+rVV10": {"on_each_member's_sign": {"agree": 5, "disagree": 0}, "on_each_pair's_order": {"agree": 8, "disagree": 0, "too_close_to_tell": 2}, "mean_difference": 0.048, "mean_absolute_difference_as_percent_of_the_mean_size": 1.7, "mean_absolute_difference_in_changes_between_members_as_percent_of_their_mean_size": 27.5}, "rev-vdW-DF2 against r²SCAN+rVV10": {"on_each_member's_sign": {"agree": 5, "disagree": 0}, "on_each_pair's_order": {"agree": 8, "disagree": 0, "too_close_to_tell": 2}, "mean_difference": -0.19, "mean_absolute_difference_as_percent_of_the_mean_size": 6.6, "mean_absolute_difference_in_changes_between_members_as_percent_of_their_mean_size": 111.6}, "RPBE against r²SCAN+rVV10": {"on_each_member's_sign": {"agree": 5, "disagree": 0}, "on_each_pair's_order": {"agree": 9, "disagree": 0, "too_close_to_tell": 1}, "mean_difference": -0.626, "mean_absolute_difference_as_percent_of_the_mean_size": 21.9, "mean_absolute_difference_in_changes_between_members_as_percent_of_their_mean_size": 117.4}, "CCSD(T) on a cluster against r²SCAN+rVV10": {"on_each_member's_sign": {"agree": 2, "disagree": 0}, "on_each_pair's_order": {"agree": 0, "disagree": 0, "too_close_to_tell": 1}, "mean_difference": 0.035, "mean_absolute_difference_as_percent_of_the_mean_size": 1.3, "mean_absolute_difference_in_changes_between_members_as_percent_of_their_mean_size": null}}}]}